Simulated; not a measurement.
{"formula": "K2LaPuS4", "space_group": "P2/m", "property": "orbital make-up of the electronic states", "method": {"name": "r²SCAN+rVV10, with Löwdin's projections of the states", "program": "our DFT code", "known_error": "In our tests on 61 crystals, our DFT code and VASP agreed within 0.05 eV on a centre and 1 point on a share nine times in ten, but another choice of orbitals often changes a share by 10 to 60% of itself, and typically moves a centre by 0.1 eV, or by 0.3 for an early metal's d and 0.7 for a metal's p."}, "notes": ["Our DFT code projects the states on free atoms' orbitals, made orthogonal by Löwdin's method, and our own script averages over energy, so counts and shares are approximate.", "A shell's centre is the mean energy of the middle 80% of its filled states, over all its element's atoms, and its marks are the means around their 10% and 90% points. Its count includes its share of the bonds, so a formally empty shell has one too.", "Energies are from the valence-band top, and states are counted down to −12 eV, or −17 for K 3p, La 5d, Pu 6d and S 3p. A shell may have gaps between its marks, so its centre is a mean and needn't be a level. Weight in a distant band can pull a mark far out, and the centre too.", "In reality the 5f states of Pu are much changed by spin–orbit coupling and by correlation, which are left out, so their figures are only a rough guide.", "The shares of the highest filled and the lowest empty state are means over any states that are degenerate with them. Those within 0.3 eV can differ, since a flatter band nearby can outweigh that state.", "The rest of the states lies in shells that aren't named, such as most elements' outer s, or in no orbital, as between the atoms. Most metals' empty p shells aren't projected on, so their neighbours' counts and shares take in part of that weight.", "The d shells of La and Pu are wide enough to take in part of the neighbours' states, so their weight in the filled states can be too high.", "The f shell of La is empty in the free atom, so its count is mixed in from other states, and its weight in the filled states depends much on the projection.", "The remaining notes are on the crystal's structure and ground state.", "A partly filled 5f shell has several states in r²SCAN, and a calculation can end in one that is up to 0.1 eV per atom above the lowest, with another gap and another ranking of the magnetic orders.", "r²SCAN puts the filled 5f levels of plutonium too high and the empty ones too low, so the real gap may be much wider than r²SCAN's.", "With spin–orbit coupling a gap in r²SCAN+rVV10 is usually too narrow, so it needn't be nearer the real one than the gap without.", "r²SCAN+rVV10 can choose the wrong magnetic order, or give one to a crystal that really has none."], "caution": "The crystal's structure or ground state is in some doubt; see the notes after the results.", "values": {"filled_shells": {"K 3p": {"electrons_per_atom": 6.0, "centre_eV": -13.97, "lower_mark_eV": -14.2, "upper_mark_eV": -13.7}, "La 5d": {"electrons_per_atom": 1.7, "centre_eV": null, "lower_mark_eV": null, "upper_mark_eV": -2.2}, "La 4f": {"electrons_per_atom": 0.2, "centre_eV": -2.13, "lower_mark_eV": -4.2, "upper_mark_eV": -1.3}, "Pu 6d": {"electrons_per_atom": 2.0, "centre_eV": null, "lower_mark_eV": null, "upper_mark_eV": -2.4}, "Pu 5f": {"electrons_per_atom": 5.3, "centre_eV": -0.64, "lower_mark_eV": -2.1, "upper_mark_eV": -0.1}, "S 3p": {"electrons_per_atom": 4.8, "centre_eV": -2.59, "lower_mark_eV": -3.5, "upper_mark_eV": -1.9}}, "shares_within_0.3_eV_of_the_valence_band_top_percent": {"Pu 5f": 93, "S 3p": 5, "Pu 6d": 1, "La 5d": 1, "the rest": 1}, "shares_within_0.3_eV_of_the_conduction_band_bottom_percent": {"Pu 5f": 90, "S 3p": 4, "La 5d": 3, "Pu 6d": 1, "the rest": 2}, "shares_of_the_highest_filled_state_percent": {"Pu 5f": 83, "S 3p": 15, "La 4f": 1, "the rest": 1}, "shares_of_the_lowest_empty_state_percent": {"Pu 5f": 98, "La 5d": 2, "the rest": 1}, "other_spins_edge_below_the_valence_band_top_eV": 1.6, "other_spins_edge_above_the_conduction_band_bottom_eV": 0.77, "top_and_bottom_have_opposite_spins": false}, "structure": {"cell": {"a": 7.266, "b": 4.221, "c": 7.64, "beta": 108.6}, "sites": [["K", "1a", 0, 0, 0], ["K", "1e", 0.5, 0.5, 0], ["La", "1f", 0, 0.5, 0.5], ["Pu", "1g", 0.5, 0, 0.5], ["S", "2m", 0.2437, 0, 0.711], ["S", "2n", 0.2713, 0.5, 0.2927]], "relaxed_in": "r²SCAN+rVV10", "starting_structure": "a calculated one from the Alexandria database"}, "ground_state": {"method": "r²SCAN+rVV10", "program": "our DFT code", "energy_above_hull_meV_per_atom": 3, "magnetic_order": "ferromagnetic", "kind_of_order_is_decided_in_this_method": false}, "notes_on_the_results": {"notes": ["Part of La 5d lies far down, among the s bands, which pull its lower mark down to −12.2 eV, and can pull its centre too, which comes out at −3.87 eV, so neither is given as a value.", "Part of Pu 6d lies far down, among the s bands, which pull its lower mark down to −12.5 eV, and can pull its centre too, which comes out at −4.80 eV, so neither is given as a value.", "The highest energy at which K 3p holds most of the states is −13.75 eV, and the next band begins 0.90 eV above that.", "The remaining notes are on the crystal's structure and ground state.", "The ground state's moments on plutonium are the spins alone, without the orbital moments that spin–orbit coupling brings. The real moments on plutonium, and their order, may be quite different, or they may vanish.", "The magnetic order is undecided, since the lowest states are too close to rank with confidence.", "The gap depends on the order: in r²SCAN+rVV10 and on the same k-points, another state, with opposed spins and no net moment, has a gap that is 0.25 eV wider."]}, "run_times": {"this_property": ["Our DFT code, r²SCAN+rVV10 single point with density of states (8 atoms, 140 k-points, 832-point k-mesh for the density of states, spin-polarised): 79 s on 16 vCPUs (Intel Xeon)."]}}